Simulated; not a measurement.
{"formula": "BiNpBr6", "space_group": "C2/m", "property": "Mössbauer parameters", "of": {"nucleus": "237Np"}, "method": {"name": "r²SCAN+rVV10", "program": "dft", "known_error": "In our tests its isomer shifts missed 6 measured ones by 6 mm/s on average, of a range of 92."}, "notes": ["The parameters are for atoms at rest. They are calculated with harder PAW data than usual. Velocities are for the γ ray of 59.54 keV. The coupling is eQVzz, for the ground level's tabulated quadrupole moment Q of +3886 mb (Stone, IAEA, INDC(NDS)-0833, 2021).", "The isomer shift is against NpAl₂, from the density at the nucleus by a straight line that is fitted to the measured shifts of 6 sites. So few sites, of which only one is in a metal, make the known error itself unsure. The one of Np(VI) was missed by 16 mm/s when it was left out of the fit. We haven't compared this nucleus's calculated couplings with measured ones.", "Spin–orbit coupling is left out, which can move the gradients at and beside Bi and Np. In our tests it moved some heavy elements' by next to nothing, and Bi's in Bi₂Se₃ by over half.", "The gradients are those of the magnetic state, whose order, uneven filling of the orbitals or slight distortion can give a site a gradient or an asymmetry that the structure's symmetry forbids.", "The remaining notes are on the crystal's structure and ground state.", "A partly filled 5f shell has several states in r²SCAN, and a calculation can end in one that is up to 0.1 eV per atom above the lowest, with another gap and another ranking of the magnetic orders.", "The ground state's moments on neptunium are the spins alone, without the orbital moments that spin–orbit coupling brings. The real moments on neptunium, and their order, may be quite different, or they may vanish.", "r²SCAN puts the filled 5f levels of neptunium too high and the empty ones too low, so the real gap may be much wider than r²SCAN's, as it was by 1.5 to 2 eV in our tests of three dioxides.", "The ground state's two gaps alone don't show whether spin–orbit coupling has inverted the bands.", "With spin–orbit coupling a gap in r²SCAN+rVV10 is usually too narrow, unless the bands are inverted, so it needn't be nearer the real one than the gap without.", "r²SCAN+rVV10 can choose the wrong magnetic order, or give one to a crystal that really has none."], "caution": "The crystal's structure or ground state is in some doubt; see the notes after the results.", "structure": {"cell": {"a": 7.085, "b": 11.753, "c": 7.084, "beta": 107.7}, "sites": [["Bi", "2a", 0, 0, 0], ["Np", "2d", 0, 0.5, 0.5], ["Br", "4i", 0.2509, 0, 0.7514], ["Br", "8j", 0.2469, 0.1694, 0.249]], "relaxed_in": "r²SCAN+rVV10", "starting_structure": "a calculated one from the Alexandria database"}, "values": {"sites": {"Np": {"isomer_shift_mm_per_s": 28, "quadrupole_coupling_mm_per_s": null}}}, "ground_state": {"method": "r²SCAN+rVV10", "program": "dft", "energy_above_hull_meV_per_atom": 77, "magnetic_order": "ferromagnetic", "kind_of_order_is_decided_in_this_method": false}, "notes_on_the_results": {"notes": ["At Np the calculation gives a quadrupole coupling eQVzz of −25.83 mm/s, from Vzz = −13.2 at 89° to its shortest bond (to Br) and η = 0.31, with Vzz in 10²¹ V/m².", "No quadrupole coupling is given as a value, since the f shell may be partly filled, and this calculation can't be relied on for which of its orbitals are filled.", "No hyperfine field is given, since at Np it usually comes mostly from the 5f electrons' orbital moment, which needs spin–orbit coupling.", "The remaining notes are on the crystal's structure and ground state.", "The magnetic order is undecided, since the lowest states are too close to rank with confidence.", "The magnetic order is in doubt, since the runs that ranked the orders may have filled the orbitals differently."]}, "run_times": {"this_property": ["r²SCAN+rVV10 single point with electric field gradients (8 atoms, 160 k-points, spin-polarised, 800 eV cutoff): 3.5 min on 16 vCPUs (Intel Xeon)."]}}